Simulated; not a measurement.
{"series": "Responses to fields and strains: ZrO2 with 4 Y on cation sites, 2 X on cation sites and 2 anion vacancies, in a cell of 32 formula units, stress-free", "what_changes": "the element X", "about": "These values are gathered from the members' own records, and the series may have further members that aren't given here. A pair of members is compared in the methods that have both. The methods disagree on it if two put it in opposite orders, each by more than any stated margin, and it's otherwise too close to tell if one is within that margin. Signs are counted likewise. A percentage is null where the mean size is within the margin. Agreement between methods doesn't show that they're right.", "quantities": [{"quantity": "the polar phase's mean static permittivity", "methods_and_checks": ["DFT, for one domain at 0 K, from structures that the learned potential PET-MAD proposed. Each functional has its own relaxations. Against measurements, the static permittivity of stress-free cells in r²SCAN+rVV10 had errors of −31 to +145% (8 values) in HfO2 and its alloys and −11 to +27% (6 values) in ZrO2 and its alloys."], "members": [{"member": "Si", "note": "In LDA the polar cell lies 30% of the way from the pure phase to the tetragonal phase, so its piezoelectric constants can be far from an undistorted one's.", "r²SCAN+rVV10": 30.4, "r²SCAN": 29.5, "PBEsol": 31.7, "LDA": 31.6}, {"member": "Ge", "note": "In r²SCAN+rVV10, r²SCAN, LDA and HSE06 the polar cell lies 25 to 29% of the way from the pure phase to the tetragonal phase, so its piezoelectric constants can be far from an undistorted one's.", "r²SCAN+rVV10": 32.0, "r²SCAN": 29.7, "PBEsol": 32.9, "LDA": 32.6, "HSE06": 28.4}, {"member": "Ce", "note": "In every method the polar cell lies 38 to 40% of the way from the pure phase to the tetragonal phase, so its piezoelectric constants can be far from an undistorted one's.", "r²SCAN+rVV10": 29.1, "r²SCAN": 29.1, "PBEsol": 30.9, "HSE06": 27.9}, {"member": "Ti", "note": "In every method the polar cell lies 25 to 27% of the way from the pure phase to the antipolar phase, so its piezoelectric constants can be far from an undistorted one's.", "r²SCAN+rVV10": 27.3, "r²SCAN": 27.8, "PBEsol": 28.6, "LDA": 27.9, "HSE06": 26.7}], "agreement": {"margin": 0.3, "all methods": {"on_each_member's_sign": {"agree": 4, "disagree": 0}, "on_each_pair's_order": {"agree": 5, "disagree": 0, "too_close_to_tell": 1}}, "r²SCAN against r²SCAN+rVV10": {"on_each_member's_sign": {"agree": 4, "disagree": 0}, "on_each_pair's_order": {"agree": 5, "disagree": 0, "too_close_to_tell": 1}, "mean_difference": -0.675, "mean_absolute_difference_as_percent_of_the_mean_size": 3.1, "mean_absolute_difference_in_changes_between_members_as_percent_of_their_mean_size": 60.4}, "PBEsol against r²SCAN+rVV10": {"on_each_member's_sign": {"agree": 4, "disagree": 0}, "on_each_pair's_order": {"agree": 6, "disagree": 0}, "mean_difference": 1.32, "mean_absolute_difference_as_percent_of_the_mean_size": 4.5, "mean_absolute_difference_in_changes_between_members_as_percent_of_their_mean_size": 17.5}, "LDA against r²SCAN+rVV10": {"on_each_member's_sign": {"agree": 3, "disagree": 0}, "on_each_pair's_order": {"agree": 3, "disagree": 0}, "mean_difference": 0.8, "mean_absolute_difference_as_percent_of_the_mean_size": 2.7, "mean_absolute_difference_in_changes_between_members_as_percent_of_their_mean_size": 12.8}, "HSE06 against r²SCAN+rVV10": {"on_each_member's_sign": {"agree": 3, "disagree": 0}, "on_each_pair's_order": {"agree": 3, "disagree": 0}, "mean_difference": -1.8, "mean_absolute_difference_as_percent_of_the_mean_size": 6.1, "mean_absolute_difference_in_changes_between_members_as_percent_of_their_mean_size": 63.8}}}, {"quantity": "the polar phase's e33, in C/m²", "methods_and_checks": ["DFT, for one domain at 0 K, from structures that the learned potential PET-MAD proposed. Each functional has its own relaxations. Signs are for an axis along the polarisation, as counted from the fluorite structure. This quantity wasn't checked against measurements in HfO2 or ZrO2."], "members": [{"member": "Si", "note": "In LDA the polar cell lies 30% of the way from the pure phase to the tetragonal phase, so its piezoelectric constants can be far from an undistorted one's.", "r²SCAN": -0.79, "PBEsol": -0.61, "LDA": -0.55}, {"member": "Ge", "note": "In r²SCAN+rVV10, r²SCAN, LDA and HSE06 the polar cell lies 25 to 29% of the way from the pure phase to the tetragonal phase, so its piezoelectric constants can be far from an undistorted one's.", "r²SCAN": -0.58, "PBEsol": -0.79, "LDA": -1.22, "HSE06": -0.52}, {"member": "Ce", "note": "In every method the polar cell lies 38 to 40% of the way from the pure phase to the tetragonal phase, so its piezoelectric constants can be far from an undistorted one's.", "r²SCAN": -0.43, "PBEsol": -0.25, "HSE06": -0.4}, {"member": "Ti", "note": "In every method the polar cell lies 25 to 27% of the way from the pure phase to the antipolar phase, so its piezoelectric constants can be far from an undistorted one's.", "r²SCAN": -0.5, "PBEsol": -0.54, "LDA": -0.53, "HSE06": -0.46}]}, {"quantity": "the polar phase's d33 with its plane clamped, in pm/V", "methods_and_checks": ["DFT, for one domain at 0 K, from structures that the learned potential PET-MAD proposed. Each functional has its own relaxations. Signs are for an axis along the polarisation, as counted from the fluorite structure. This quantity wasn't checked against measurements in HfO2 or ZrO2."], "members": [{"member": "Si", "note": "In LDA the polar cell lies 30% of the way from the pure phase to the tetragonal phase, so its piezoelectric constants can be far from an undistorted one's.", "r²SCAN": -2.41, "PBEsol": -1.95, "LDA": -1.25}, {"member": "Ge", "note": "In r²SCAN+rVV10, r²SCAN, LDA and HSE06 the polar cell lies 25 to 29% of the way from the pure phase to the tetragonal phase, so its piezoelectric constants can be far from an undistorted one's.", "r²SCAN": -1.7, "PBEsol": -2.63, "LDA": -3.84, "HSE06": -1.49}, {"member": "Ce", "note": "In every method the polar cell lies 38 to 40% of the way from the pure phase to the tetragonal phase, so its piezoelectric constants can be far from an undistorted one's.", "r²SCAN": -1.03, "PBEsol": -0.47, "HSE06": -0.89}, {"member": "Ti", "note": "In every method the polar cell lies 25 to 27% of the way from the pure phase to the antipolar phase, so its piezoelectric constants can be far from an undistorted one's.", "r²SCAN": -1.33, "PBEsol": -1.47, "LDA": -1.38, "HSE06": -1.18}]}, {"quantity": "the tetragonal phase's mean static permittivity", "methods_and_checks": ["DFT, for one domain at 0 K, from structures that the learned potential PET-MAD proposed. Each functional has its own relaxations. Against measurements, the static permittivity of stress-free cells in r²SCAN+rVV10 had errors of −31 to +145% (8 values) in HfO2 and its alloys and −11 to +27% (6 values) in ZrO2 and its alloys."], "members": [{"member": "Si", "note": "In every method the tetragonal cell has distorted with the cell's own period, and only 36 to 77% of the Hf and Zr that could have eight bonds keep them. That can halve its permittivity. The tetragonal phase's atoms moved further after its cell was relaxed, which leaves a stress of 1.6 GPa in r²SCAN.", "r²SCAN+rVV10": 30.7, "r²SCAN": 29.5, "PBEsol": 33.1, "LDA": 29.4, "HSE06": 29.1}, {"member": "Ge", "note": "In r²SCAN and HSE06 the tetragonal cell has distorted with the cell's own period, and only 72 to 77% of the Hf and Zr that could have eight bonds keep them. That can halve its permittivity.", "r²SCAN+rVV10": 33.8, "r²SCAN": 34.4, "PBEsol": 37.0, "LDA": 33.5, "HSE06": 32.6}, {"member": "Ce", "note": "In r²SCAN+rVV10, r²SCAN, PBEsol and HSE06 the tetragonal cell has distorted with the cell's own period, and only 46 to 77% of the Hf and Zr that could have eight bonds keep them. That can halve its permittivity.", "r²SCAN+rVV10": 32.6, "r²SCAN": 37.3, "PBEsol": 34.5, "LDA": 31.9, "HSE06": 29.5}, {"member": "Ti", "note": "In r²SCAN+rVV10, r²SCAN, PBEsol and HSE06 the tetragonal cell has distorted with the cell's own period, and only 72 to 77% of the Hf and Zr that could have eight bonds keep them. That can halve its permittivity. In r²SCAN+rVV10 the tetragonal cell would deform if it were wholly free, so its permittivity is only that of a held cell. The other methods weren't tested for that.", "PBEsol": 35.9, "LDA": 31.7, "HSE06": 35.0}]}, {"quantity": "the monoclinic phase's mean static permittivity", "methods_and_checks": ["DFT, for one domain at 0 K, from structures that the learned potential PET-MAD proposed. Each functional has its own relaxations. Against measurements, the static permittivity of stress-free cells in r²SCAN+rVV10 had errors of −31 to +145% (8 values) in HfO2 and its alloys and −11 to +27% (6 values) in ZrO2 and its alloys."], "members": [{"member": "Si", "note": "In r²SCAN+rVV10, r²SCAN, LDA and HSE06 the monoclinic cell lies 26 to 32% of the way from the pure phase to the tetragonal phase, so its permittivity can be far from an undistorted one's.", "r²SCAN+rVV10": 19.3, "r²SCAN": 18.8, "PBEsol": 20.1, "LDA": 18.6, "HSE06": 18.0}, {"member": "Ge", "r²SCAN+rVV10": 18.8, "r²SCAN": 19.2, "PBEsol": 19.5, "LDA": 18.3, "HSE06": 18.6}, {"member": "Ce", "r²SCAN+rVV10": 20.3, "r²SCAN": 20.6, "PBEsol": 20.9, "LDA": 19.8, "HSE06": 19.7}, {"member": "Ti", "r²SCAN+rVV10": 20.5, "r²SCAN": 21.5, "PBEsol": 21.2, "LDA": 19.7, "HSE06": 20.4}], "agreement": {"margin": 0.2, "all methods": {"on_each_member's_sign": {"agree": 4, "disagree": 0}, "on_each_pair's_order": {"agree": 4, "disagree": 1, "too_close_to_tell": 1}}, "r²SCAN against r²SCAN+rVV10": {"on_each_member's_sign": {"agree": 4, "disagree": 0}, "on_each_pair's_order": {"agree": 4, "disagree": 1, "too_close_to_tell": 1}, "mean_difference": 0.3, "mean_absolute_difference_as_percent_of_the_mean_size": 2.8, "mean_absolute_difference_in_changes_between_members_as_percent_of_their_mean_size": 75.4}, "PBEsol against r²SCAN+rVV10": {"on_each_member's_sign": {"agree": 4, "disagree": 0}, "on_each_pair's_order": {"agree": 5, "disagree": 0, "too_close_to_tell": 1}, "mean_difference": 0.7, "mean_absolute_difference_as_percent_of_the_mean_size": 3.5, "mean_absolute_difference_in_changes_between_members_as_percent_of_their_mean_size": 9.8}, "LDA against r²SCAN+rVV10": {"on_each_member's_sign": {"agree": 4, "disagree": 0}, "on_each_pair's_order": {"agree": 5, "disagree": 0, "too_close_to_tell": 1}, "mean_difference": -0.625, "mean_absolute_difference_as_percent_of_the_mean_size": 3.2, "mean_absolute_difference_in_changes_between_members_as_percent_of_their_mean_size": 18.0}, "HSE06 against r²SCAN+rVV10": {"on_each_member's_sign": {"agree": 4, "disagree": 0}, "on_each_pair's_order": {"agree": 4, "disagree": 1, "too_close_to_tell": 1}, "mean_difference": -0.55, "mean_absolute_difference_as_percent_of_the_mean_size": 2.8, "mean_absolute_difference_in_changes_between_members_as_percent_of_their_mean_size": 65.6}}}]}